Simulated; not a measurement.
{"material": "bilayer CuInP₂Se₆", "family": "van der Waals bilayers", "design": {"layer": "CuInP2Se6"}, "joint": "bilayer CuInP₂Se₆", "method": "Two layers in vacuum, at 0 K, with their atoms and lattice relaxed in r²SCAN+rVV10 (PAW, 500 eV, and 700 eV for the lattice). They are also pressed up to 1.2 Å closer and relaxed again, and the lower minimum is kept. Stiffnesses are those between the layers' centres of mass, with each plane of atoms free to move as a whole, and that for shear is the mean of two directions. The parted layers keep the joint's lattice. Where a crystal has two unlike gaps that alternate, only one is calculated. Band gaps are found on a k-mesh, where any spin–orbit shift is r²SCAN's, and any shift to HSE06 is interpolated from a mesh that may be coarser. Energies and forces have no spin–orbit coupling or dipole correction. No other stacking, magnetic order or charge-density wave is sought.", "check_against_measurements": {"summary": "Against the shear modes of few-layer graphene, hBN and 18 stacks of chalcogenides, measured by Raman scattering or pump and probe, the mean shear stiffness was 38% off in a change between two of them, and it met the check's bar only without Bi₂Te₃ (Zhao et al., 2014), which had been set aside beforehand. It was too low in every case, and by 26 to 62% in the tellurides, among them MnBi₂Te₄ (Bartram et al., 2022), the only magnet or ternary, and one crystal's softer direction was threefold off (Froehlicher et al., 2017). Against breathing modes the normal stiffness was too low in 17 of 20 crystals, and most of its error is from Bi₂Te₃ and MnBi₂Te₄, whose measurements others contradict. The gap was 0.15 Å wider on average than 26 bulk crystals' (Crystallography Open Database), or 0.08 Å without the four whose outermost atoms are pnictogens. The work of separation missed its bar, and at 0.19 J/m² off in a change did no better than predicting none.", "properties": {"shear stiffness": {"bar": "met", "least_change_taken_as_resolved": "40%"}, "normal stiffness": {"bar": "missed, with an error in a change of 76% on all 20 crystals, against a bar of 28%, and 104% for predicting no change", "least_change_taken_as_resolved": "80%"}, "gap between the layers": {"bar": "missed, with an error in a change of 0.33 Å, against a bar of 0.15, and 0.64 for predicting no change", "least_change_taken_as_resolved": "0.35 Å"}}, "failed": {"work of separation": "an error in a change of 0.19 J/m², against a bar of 0.10 and 0.19 for predicting no change"}}, "start": "The layers began as they lie in a library's structure of the crystal, which a learned potential had relaxed. Their gap began at 3.56 Å. Once relaxed, they were pressed 1.2 Å closer and relaxed again, which led to the same energy, within 0.002 J/m².", "spins": "The calculation has no spin polarisation.", "k_mesh": [10, 10], "values": {"normal_stiffness_GPa_per_nm": 54.2, "breathing_mode_per_cm": 30.3, "breathing_mode_share_of_rigid_motion": 1.0, "shear_stiffness_GPa_per_nm": 16.1, "shear_modes_per_cm": [16.5, 16.5], "gap_between_outermost_nuclei_angstrom": 3.248, "nearest_atoms": "Se–Se", "nearest_distance_angstrom": 3.82, "work_of_separation_J_per_m2": 0.292, "rigid_pull_angstrom_and_J_per_m2": [[-0.36, 0.0523], [-0.18, 0.011], [0.0, 0.0], [0.18, 0.0078], [0.36, 0.0262], [0.54, 0.0499], [0.72, 0.0753], [0.9, 0.1002], [1.08, 0.1234]], "one_layer_as_it_lies_in_the_joint": {"method": "HSE06 plus r²SCAN's spin–orbit shift", "band_gap_eV": 2.03}, "bilayer": {"method": "HSE06 plus r²SCAN's spin–orbit shift", "band_gap_eV": 1.82}}, "structure_before_relaxing": {"lattice_angstrom": [[6.45, 0.0, 0.0], [-3.225, 5.5859, 0.0], [0.0, 0.0, 25.92]], "symbols": ["In", "Se", "Cu", "Se", "Se", "Se", "Se", "Se", "P", "P", "In", "Se", "Cu", "Se", "Se", "Se", "Se", "Se", "P", "P"], "positions_angstrom": [[0.0, 0.0, 9.463], [2.073, 3.669, 11.179], [0.0, 3.724, 9.463], [0.989, 5.547, 7.747], [1.084, 1.956, 7.747], [-0.989, 5.547, 11.179], [-1.084, 1.956, 11.179], [-2.073, 3.669, 7.747], [3.225, 1.862, 10.597], [3.225, 1.862, 8.329], [0.0, 0.0, 16.457], [4.214, 0.039, 14.741], [3.225, 1.862, 16.457], [2.141, 3.63, 18.173], [4.309, 3.63, 14.741], [2.236, 0.039, 18.173], [5.299, 1.917, 18.173], [1.152, 1.917, 14.741], [0.0, 3.724, 15.323], [0.0, 3.724, 17.591]], "layer": [0, 0, 0, 0, 0, 0, 0, 0, 0, 0, 1, 1, 1, 1, 1, 1, 1, 1, 1, 1]}, "structure": {"lattice_angstrom": [[6.4225, 0.0, 0.0], [-3.2113, 5.5621, 0.0], [0.0, 0.0, 25.92]], "symbols": ["In", "Se", "Cu", "Se", "Se", "Se", "Se", "Se", "P", "P", "In", "Se", "Cu", "Se", "Se", "Se", "Se", "Se", "P", "P"], "positions_angstrom": [[0.0, 0.0, 9.313], [2.3, 3.761, 11.336], [0.0, 3.708, 10.936], [0.939, 5.535, 7.836], [1.112, 1.981, 7.836], [-1.196, 5.674, 11.336], [-1.105, 1.69, 11.336], [-2.052, 3.608, 7.836], [3.211, 1.854, 10.657], [3.211, 1.854, 8.408], [0.0, 0.0, 16.607], [4.407, -0.112, 14.584], [3.211, 1.854, 14.984], [2.099, 3.581, 18.084], [4.316, 3.872, 14.584], [2.272, 0.027, 18.084], [5.263, 1.954, 18.084], [0.911, 1.801, 14.584], [0.0, 3.708, 15.263], [0.0, 3.708, 17.512]], "layer": [0, 0, 0, 0, 0, 0, 0, 0, 0, 0, 1, 1, 1, 1, 1, 1, 1, 1, 1, 1]}, "run_times": ["r²SCAN+rVV10 relaxation of the lattice in the DFT code, 2 runs (20 atoms): 191 to 606 s each on 16 vCPUs (AMD EPYC).", "r²SCAN+rVV10 relaxation, 3 runs (10 to 20 atoms): 11 to 43 s each on 16 vCPUs (AMD EPYC).", "r²SCAN+rVV10 single points, 9 runs (20 atoms): 139 to 1,481 s each on 16 vCPUs (AMD EPYC, Intel Xeon).", "r²SCAN+rVV10 band edges, 4 runs (10 to 20 atoms): 9 to 19 s each on 16 vCPUs (AMD EPYC).", "r²SCAN spin–orbit band edges (10 atoms): 125 s on 16 vCPUs (Intel Xeon).", "HSE06 band edges, 2 runs (10 to 20 atoms): 88 to 100 s each on 16 vCPUs (AMD EPYC, Intel Xeon).", "r²SCAN spin–orbit band edges (20 atoms): 61 s on 60 vCPUs (AMD EPYC)."]}